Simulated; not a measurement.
{"formula": "Ag3TiF9", "space_group": "Cc", "property": "Bader charges", "method": {"name": "r²SCAN, with Bader's analysis of the density", "program": "our DFT code", "known_error": "In our tests on over 100 crystals, our DFT code's and VASP's mean charges of an element differed by 0.01 e in the median, and by about 0.3 e at most, in perchlorates, where our DFT code's match a calculation with all the electrons."}, "notes": ["Sites are numbered by element in the order of the structure's list, and are given only where an element's atoms differ by 0.05 e or more.", "A Bader charge is not an oxidation state: in a salt it's usually smaller, and in an alloy it also counts how the atoms share the space.", "Our own script averages the atoms' charges, and gives any maximum of the density on a bond between two like atoms of a non-metal or metalloid to those atoms.", "The remaining notes are on the crystal's structure and ground state.", "r²SCAN can choose the wrong magnetic order, or give one to a crystal that really has none."], "caution": "The crystal's structure or ground state is in some doubt; see the notes after the results.", "structure": {"cell": {"a": 11.322, "b": 7.512, "c": 9.501, "beta": 99.29}, "sites": [["Ag", "4a", 0, 0.0818, 0], ["Ag", "4a", 0.173, 0.3026, 0.7084], ["Ag", "4a", 0.2908, 0.1881, 0.1042], ["Ti", "4a", -0.0017, 0.3552, 0.3079], ["F", "4a", 0.1358, 0.2399, 0.9422], ["F", "4a", 0.1484, 0.602, 0.7527], ["F", "4a", 0.0329, 0.111, 0.3326], ["F", "4a", 0.1919, -0.0367, 0.129], ["F", "4a", 0.3489, 0.1839, 0.8558], ["F", "4a", 0.3782, 0.4262, 0.08], ["F", "4a", 0.4497, 0.0943, 0.2606], ["F", "4a", 0.4339, 0.202, 0.614], ["F", "4a", 0.5602, 0.102, 0.9944]], "relaxed_in": "r²SCAN", "starting_structure": "a calculated one from the Alexandria database"}, "values": {"mean_charges_e": {"Ag": 1.15, "Ti": 2.54, "F": -0.67}, "charges_of_unlike_sites_e": {"Ag1": 1.23, "Ag2": 1.01, "Ag3": 1.21, "F1": -0.62, "F2": -0.7, "F3": -0.68, "F4": -0.64, "F5": -0.68, "F6": -0.64, "F7": -0.69, "F8": -0.68, "F9": -0.66}, "mean_basin_volumes_Å3": {"Ag": 18.3, "Ti": 6.5, "F": 14.5}}, "ground_state": {"method": "r²SCAN", "program": "our DFT code", "energy_above_hull_meV_per_atom": 33, "magnetic_order": "antiferromagnetic"}, "notes_on_the_results": {"notes": ["The basins leave out 4% of the cell, where the density is under 0.001 electrons per bohr³.", "The remaining notes are on the crystal's structure and ground state.", "The crystal's relaxation moved far from the starting structure.", "Without a U, the gap in r²SCAN of a compound with moments on an open d shell can be several times too narrow."]}, "run_times": {"this_property": ["Our DFT code, r²SCAN single point with Bader charges (52 atoms, 54 k-points, spin-polarised): 2.9 min on 16 vCPUs (AMD EPYC)."]}}